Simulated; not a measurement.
{"formula": "CdZnS2", "space_group": "P-4m2", "property": "orbital make-up of the electronic states", "method": {"name": "r²SCAN, with Löwdin's projections of the states", "program": "our DFT code", "known_error": "In our tests on 61 crystals, our DFT code and VASP agreed within 0.05 eV on a centre and 1 point on a share nine times in ten, but another choice of orbitals often changes a share by 10 to 60% of itself, and typically moves a centre by 0.1 eV, or by 0.3 for an early metal's d and 0.7 for a metal's p."}, "notes": ["Our DFT code projects the states on free atoms' orbitals, made orthogonal by Löwdin's method, and our own script averages over energy, so counts and shares are approximate.", "A shell's centre is the mean energy of the middle 80% of its filled states, over all its element's atoms, and its marks are the means around their 10% and 90% points. Its count includes its share of the bonds, so a formally empty shell has one too.", "In our tests against measurement (in arXiv:1505.05245 and arXiv:2007.11150), r²SCAN put the d states of Zn and Cd 1.6 to 3.2 eV too high.", "Energies are from the valence-band top, and states are counted down to −17 eV. A shell may have gaps between its marks, so its centre is a mean and needn't be a level. Weight in a distant band can pull a mark far out, and the centre too.", "The shares of the highest filled and the lowest empty state are means over any states that are degenerate with them. Those within 0.3 eV can differ, since a flatter band nearby can outweigh that state.", "The remaining notes are on the crystal's structure and ground state.", "The gap in r²SCAN is typically 20 to 30% too narrow, by our tests."], "caution": "Some of these results are doubtful; see the notes after them.", "values": {"filled_shells": {"Cd 4d": {"electrons_per_atom": 10.0, "centre_eV": -7.69, "lower_mark_eV": -7.9, "upper_mark_eV": -7.1}, "Zn 3d": {"electrons_per_atom": 10.0, "centre_eV": -6.06, "lower_mark_eV": -6.3, "upper_mark_eV": -5.4}, "S 3p": {"electrons_per_atom": 5.2, "centre_eV": -2.3, "lower_mark_eV": -5.3, "upper_mark_eV": -0.7}}, "shares_within_0.3_eV_of_the_valence_band_top_percent": {"S 3p": 90, "Zn 3d": 4, "Cd 4d": 4, "the rest": 2}, "shares_within_0.3_eV_of_the_conduction_band_bottom_percent": {"S 3p": 7, "the rest": 93}, "shares_of_the_highest_filled_state_percent": {"S 3p": 91, "Cd 4d": 4, "Zn 3d": 4, "the rest": 1}, "shares_of_the_lowest_empty_state_percent": {"the rest": 100}}, "structure": {"cell": {"a": 3.955, "c": 5.705}, "sites": [["Cd", "1a", 0, 0, 0], ["Zn", "1c", 0.5, 0.5, 0.5], ["S", "2g", 0, 0.5, 0.276]], "relaxed_in": "r²SCAN", "starting_structure": "a calculated one from the Materials Project"}, "ground_state": {"method": "r²SCAN", "program": "our DFT code", "energy_above_hull_meV_per_atom": 20, "magnetic_order": "none"}, "notes_on_the_results": {"notes": ["At the conduction-band bottom the band is so light that few k-points lie near it, so the shares within 0.3 eV of it may be off by 10 points.", "The rest of the states lies in shells that aren't named, such as most elements' outer s, or in no orbital, as between the atoms. At the conduction-band bottom it is so large that the named shells are a poor description. Most metals' empty p shells aren't projected on, so their neighbours' counts and shares take in part of that weight.", "The remaining notes are on the crystal's structure and ground state.", "Another structure of this formula, one built by analogy in space group I-42d, lies 12 meV per atom below the crystal."]}, "run_times": {"this_property": ["Our DFT code, r²SCAN single point with density of states (4 atoms, 245 k-points, 1,960-point k-mesh for the density of states): 20 s on 4 vCPUs (AMD EPYC)."]}}